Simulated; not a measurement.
{"formula": "NbRhGe", "space_group": "Pnma", "property": "surface energy and work function", "of": {"face": "(0 0 1)", "termination": "Rh, with Ge at 0.46 Å beneath it as cut"}, "method": {"name": "r²SCAN on a slab", "program": "dft", "known_error": "In our r²SCAN tests, work functions were 0.2 eV too low on average and up to 0.7 (37 faces of 16 crystals), and five elements' mean surface energies within 21% of measurement; compounds' are untested."}, "notes": ["The surface stress is rough: in our test on one face of a metal, it went from 0.8 to 1.9 N/m with the mesh and the thickness.", "The slab is bare and stoichiometric. A learned potential (PET-OMat) chose its cut and starting positions, from which r²SCAN relaxed it. A reconstruction may have been missed, and no other thickness was tried."], "structure": {"cell": {"a": 6.471, "b": 3.838, "c": 7.434}, "sites": [["Nb", "4c", 0.0275, 0.25, 0.1784], ["Rh", "4c", 0.1431, 0.25, 0.562], ["Ge", "4c", 0.261, 0.25, 0.8761]], "relaxed_in": "r²SCAN", "starting_structure": "a calculated one from the Materials Project", "slab": {"atoms": 24, "thickness_A": 14.9, "surface_cell": {"a": 3.84, "b": 6.47, "gamma": 90.0}}}, "values": {"surface_energy_J_per_m2": 2.37, "work_function_eV": 4.36, "tensile_surface_stress_averaged_over_directions_N_per_m": 3.6, "outer_atoms_move_out_from_slab_middle_A": {"Rh": -0.2}}, "ground_state": {"method": "r²SCAN", "program": "dft", "energy_above_hull_meV_per_atom": 0, "magnetic_order": "none"}, "notes_on_the_results": {"notes": ["The cut breaks 16.1 Nb–Rh (2.95 to 3.06 Å), 16.1 Rh–Ge (2.44 Å), 8.1 Nb–Ge (2.71 Å), 8.1 Nb–Nb (3.29 Å) and 8.1 Rh–Rh (2.82 Å) bonds per nm², for the two new faces together."]}, "run_times": {"this_property": ["The learned potential PET-OMat, first guess at the structure, which DFT may not use (12 atoms): 9 s on 4 vCPUs (Intel Xeon).", "The learned potential PET-OMat, screening and relaxations of candidate slabs, 3 runs (at most 112 atoms): from 67 s (1 face) to 2.4 min (13 faces) on 16 vCPUs, summing to 5.1 min.", "r²SCAN relaxation in a fixed cell, 3 runs (cell with vacuum): from 33 s (24 atoms, 60 k-points, 6 steps) to 93 s (60 atoms, 20 k-points, 7 steps) on 16 vCPUs (AMD EPYC), summing to 3.1 min.", "r²SCAN single point, 6 runs: from 15 s (12 atoms, 1,320 k-points) to 1.7 min (60 atoms, 48 k-points, cell with vacuum) on 16 vCPUs, summing to 4.2 min.", "Together these used 3.3 vCPU-hours.", "These runs were for 3 cuts of its faces together."]}}